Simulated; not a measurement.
{"formula": "HfTi4Rh", "space_group": "C2/m", "property": "altermagnetism and spin splitting", "method": {"name": "r²SCAN", "program": "dft", "known_error": "Its classing of a given order agreed with a second analysis for all 137 antiferromagnets in our tests, so it is as sure as the calculated order and structure."}, "notes": ["The values leave out spin–orbit coupling."], "caution": "The crystal's structure or ground state is in some doubt; see the notes after the results.", "structure": {"cell": {"a": 9.713, "b": 4.567, "c": 5.503, "beta": 122.64}, "sites": [["Hf", "2a", 0, 0, 0], ["Ti", "4i", 0.3002, 0, 0.6581], ["Ti", "4i", 0.3436, 0, 0.1827], ["Rh", "2c", 0, 0, 0.5]], "relaxed_in": "r²SCAN", "starting_structure": "a calculated one from the Alexandria database"}, "values": {"is_altermagnet": false, "largest_spin_moment_within_a_sphere_μB": 0.3}, "ground_state": {"method": "r²SCAN", "program": "dft", "energy_above_hull_meV_per_atom": 35, "magnetic_order": "antiferromagnetic", "kind_of_order_is_decided_in_this_method": false}, "notes_on_the_results": {"notes": ["In the calculated order, spins are parallel out to 2.68 Å, and opposed in all of the Ti1–Ti1 pairs at 2.71 Å and in none of the Ti1–Ti2 pairs at 2.87 Å. An element's sites are numbered as they come in the structure. The real crystal's pattern can be another.", "It isn't an altermagnet, since an inversion takes one spin's atoms to the other's, which makes the two spins' bands the same at every k-point. None of the orders that were searched is one.", "The remaining notes are on the crystal's structure and ground state.", "The magnetic order is undecided, since the lowest states are too close to rank with confidence. DFT often gives a metal weak moments that the real one lacks, so this one's may not be real."]}}